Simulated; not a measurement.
{"formula": "Sb2Te3", "space_group": "R-3m", "property": "Seebeck coefficient against doping and temperature", "of": {"carriers": "electrons"}, "method": {"name": "Boltzmann equation at a constant relaxation time, on r²SCAN's bands with spin–orbit coupling and without rVV10", "program": "The DFT code and BoltzTraP2 26.3.1", "known_error": "In our tests on six undoped semimetals at 300 K, it had the wrong sign in four, and missed the measured coefficients by 9 to 177 μV/K. In our tests on 18 doped crystals with gaps under 1 eV in r²SCAN, it missed 76 measured coefficients by 24 μV/K in the median, and nine in ten by under 100. Our checks add no k-points between the lines that a note describes, so a value can occasionally be off by several times what they show, above all where many bands cross near an edge, as in a supercell."}, "notes": ["Each mass is that of one parabolic band with as many electrons and the same conductivity or Seebeck coefficient. Those are of the electrons alone, and count the undoped crystal's own among them.", "The values without an axis are for grains of all orientations side by side.", "While one sign of carrier conducts, the coefficient depends on how the relaxation time changes with energy, and not on its length. The second set of values has scattering in proportion to the density of states, which in doped crystals missed measurements by more, nearly always falling short, and sometimes had the wrong sign.", "Doping only moves the Fermi level in the static crystal's bands, which is crude at 10²¹ per cm³. Phonon drag and polarons are left out, and whether the crystal can be so doped or so heated isn't calculated.", "The remaining notes are on the crystal's structure and ground state.", "The ground state's two gaps alone don't show whether spin–orbit coupling has inverted the bands.", "Without spin–orbit coupling, a narrow gap in r²SCAN+rVV10 of a compound of Sb, Te, Hg or Tl can be too wide as well as too narrow.", "With spin–orbit coupling a gap in r²SCAN+rVV10 is usually too narrow, unless the bands are inverted, so it needn't be nearer the real one than the gap without."], "caution": "Some of these results are doubtful; see the notes after them.", "values": {"net_doping_per_cm3": [1e+18, 1e+19, 1e+20, 1e+21], "seebeck_coefficient_microvolt_per_K": {"300 K": [-194, -160, -62, -42], "600 K": [32, -102, -122, -84], "900 K": [32, -8, -156, -119]}, "seebeck_coefficient_with_scattering_by_density_of_states_microvolt_per_K": {"300 K": [-132, -66, -37, -1], "600 K": [-46, -78, -49, 3], "900 K": [-39, -48, -60, 0]}, "seebeck_coefficient_by_axis_microvolt_per_K": {"a": {"300 K": [-204, -160, -61, -37], "600 K": [3, -119, -118, -76], "900 K": [8, -29, -153, -108]}, "c": {"300 K": [null, -159, -81, -66], "600 K": [237, 77, -166, -125], "900 K": [172, 133, -189, -172]}}, "conductivity_over_relaxation_time_1e18_per_ohm_m_s": {"300 K": [0.3, 1.9, 12, 77], "600 K": [2.0, 2.4, 11, 74], "900 K": [5.8, 5.8, 11, 71]}, "conductivity_over_relaxation_time_by_axis_1e18_per_ohm_m_s": {"a": {"300 K": [0.43, 2.7, 17, 98], "600 K": [2.7, 3.3, 15, 93], "900 K": [7.4, 7.6, 15, 88]}, "c": {"300 K": [0.06, 0.3, 2.1, 37], "600 K": [0.76, 0.63, 2.3, 37], "900 K": [2.5, 2.3, 3.1, 37]}}, "undoped_seebeck_coefficient_microvolt_per_K": {"300 K": 27, "600 K": 50, "900 K": 36}, "undoped_seebeck_coefficient_with_scattering_by_density_of_states_microvolt_per_K": {"300 K": -18, "600 K": -40, "900 K": -38}, "undoped_seebeck_coefficient_by_axis_microvolt_per_K": {"a": {"300 K": 3, "600 K": 21, "900 K": 12}, "c": {"300 K": 262, "600 K": 250, "900 K": 176}}, "undoped_conductivity_over_relaxation_time_1e18_per_ohm_m_s": {"300 K": 0.21, "600 K": 2.1, "900 K": 5.8}, "undoped_conductivity_over_relaxation_time_by_axis_1e18_per_ohm_m_s": {"a": {"300 K": 0.29, "600 K": 2.7, "900 K": 7.4}, "c": {"300 K": 0.059, "600 K": 0.79, "900 K": 2.6}}, "undoped_carriers_of_each_sign_per_cm3": {"300 K": 4.9e+17, "600 K": 6.9e+18, "900 K": 2.6e+19}, "fermi_level_above_the_conduction_band_bottom_eV": {"300 K": [-0.02, 0.05, 0.18, 0.48], "600 K": [-0.02, 0.01, 0.16, 0.46], "900 K": [-0.01, 0.01, 0.12, 0.43]}, "conductivity_mass_in_electron_masses": {"300 K": [0.13, 0.15, 0.23, 0.36], "600 K": [0.19, 0.2, 0.26, 0.38], "900 K": [0.25, 0.25, 0.28, 0.4]}, "seebeck_mass_in_electron_masses": {"300 K": [0.26, 0.32, 0.46, 1.4], "600 K": [0.4, 0.41, 0.51, 1.5], "900 K": [0.55, 0.56, 0.65, 1.5]}, "highest_power_factor_over_relaxation_time_1e10_W_per_m_K2_s": {"300 K": 14, "600 K": 52, "900 K": 100}, "doping_at_that_power_factor_per_cm3": {"300 K": 1e+21, "600 K": 1e+21, "900 K": 1e+21}, "seebeck_coefficient_at_that_power_factor_microvolt_per_K": {"300 K": -42, "600 K": -84, "900 K": -119}, "with_a_coefficient_of_at_least_100_microvolt_per_K": {"highest_power_factor_over_relaxation_time_1e10_W_per_m_K2_s": {"300 K": 6.0, "600 K": 18}, "doping_at_that_power_factor_per_cm3": {"300 K": 4e+19, "600 K": 2e+20}, "seebeck_coefficient_at_that_power_factor_microvolt_per_K": {"300 K": -101, "600 K": -101}}, "gap_of_these_bands_eV": 0.09}, "structure": {"cell": {"a": 4.284, "c": 31}, "sites": [["Sb", "6c", 0, 0, 0.3971], ["Te", "3a", 0, 0, 0], ["Te", "6c", 0, 0, 0.2148]], "relaxed_in": "r²SCAN+rVV10", "starting_structure": "a measured one from the Crystallography Open Database"}, "ground_state": {"method": "r²SCAN+rVV10", "program": "dft", "energy_above_hull_meV_per_atom": 0, "magnetic_order": "none"}, "notes_on_the_results": {"notes": ["The undoped crystal's own electrons and holes change the coefficient by 10 μV/K or more up to 10¹⁸ per cm³ at 300 K, up to 10¹⁹ at 600 K and up to 10²⁰ at 900 K, and the second set's often at heavier doping and lower temperature too. Those values, of which some even have their sign reversed, hang on the gap, and on giving electrons and holes the same relaxation time. r²SCAN usually makes a gap too narrow. HSE06 gives these bands a gap of 0.04 eV.", "The bands have a gap of 0.09 eV, against a gap of 0.31 eV without spin–orbit coupling. A narrow gap or an overlap can change much with the method, and these results with it.", "Within 0.3 eV of their bottom, the conduction bands have minima at a point near k = (0, 0, 0.41) (2 valleys). Here k is in the reciprocal axes of the conventional cell. Valleys with a barrier of under 15 meV between them count as one. Where two bands cross, the interpolation can make the crossing look like a valley.", "The sums count the calculated bands' states within 1.2 eV of the band edges, with BoltzTraP2's limit on the Fermi function's argument (fd._FD_XMAX) set to 60. For the second set, our script finds the mean squared velocity at each energy in bins of 0.005 meV, on up to eight randomly shifted k-meshes.", "BoltzTraP2 interpolated the bands from 1,671 k-points that symmetry leaves distinct, and misses further points near the edges by about 1 meV. The crystal's lattice planes lie up to 10.3 Å apart, so each k-point near a band edge was put on a line of 16 across the zone, at right angles to those planes. As a check, the sums were repeated with lines of half as many, and with a Fourier series that is smoother from one line to the next, and on a coarser mesh of the interpolated bands, each time with other random shifts. That changes the given tables of Seebeck coefficients and conductivities by 5% or less, with a coefficient's size taken as at least 86 μV/K and at most 500. Any that it changes by over 5%, or doesn't give, is null, as is an axis's coefficient wherever its conductivity is. So is any mass or power factor that rests on one, or itself changes by over 10%, or whose best doping isn't settled.", "The undoped values hang on the gap, and the coefficient above all on the assumption that electrons and holes have the same relaxation time. At 300, 600 and 900 K the two sets disagree even in its sign, so the bands alone don't settle it.", "The highest power factor is sought among the dopings of 10¹⁷ to 10²¹ per cm³ that give the coefficient the carriers' own sign, and leave the Fermi level within 0.5 eV of the gap. At 300, 600 and 900 K it is still rising at one of those limits. At 300 and 600 K its coefficient is under 100 μV/K in size, so the carriers' own conduction of heat would leave a poor thermoelectric.", "The remaining notes are on the crystal's structure and ground state.", "Learned potentials relaxed some other structures of this formula and put them higher, and DFT didn't calculate them, so one may still be lower."]}, "run_times": {"this_property": ["r²SCAN single point, 2 runs (5 atoms): 2 s (64 k-points) and 6 s (338 k-points) on 4 vCPUs (Intel Xeon).", "r²SCAN single point with band energies, 4 runs (5 atoms, 169 k-points): from 6 s (bands at 22 k-points) to 12 s (bands at 88 k-points) on 4 vCPUs (Intel Xeon), summing to 31 s.", "r²SCAN+SOC single point with band energies, 4 runs (5 atoms, 121 k-points): from 16 s (bands at 47 k-points) to 73 s (bands at 141 k-points) on 16 vCPUs, summing to 2.5 min.", "r²SCAN+SOC single point with band energies, 6 runs (5 atoms, 121 k-points, bands at 220 k-points): 3.6 to 6.7 min each on 4 vCPUs (Intel Xeon), summing to 33 min.", "BoltzTraP2, band interpolation and Boltzmann transport, 4 runs (5 atoms, 7 bands): from 43 s to 97 s (both of those: 1,671 irreducible k-points) on 4 vCPUs (Intel Xeon), summing to 4.6 min.", "BoltzTraP2, band interpolation and search for valleys (5 atoms, 7 bands, 357 irreducible k-points): 13 s on 4 vCPUs (AMD EPYC).", "Together these used 3.2 vCPU-hours."]}}